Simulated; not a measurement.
{"formula": "Sr3MgIn2", "space_group": "Cmmm", "property": "plasma frequency and Fermi velocity", "method": {"name": "r²SCAN", "program": "The DFT code and BoltzTraP2 26.3.1", "known_error": "In our tests on 28 metals, its plasma frequencies missed the measured ones by 13% in the median and were mostly too high, most of all in the magnets Fe and FeSn, at 1.7 and 2.6 times the measured."}, "notes": ["BoltzTraP2 interpolated the bands from 1190 irreducible k-points. The sums over the Fermi surface are at 300 K, without spin–orbit coupling. The plasma frequency is Drude's, unscreened. All electrons are taken to have one mean free path λ, which isn't calculated. Correlations that make electrons heavier are left out."], "structure": {"cell": {"a": 5.802, "b": 17.459, "c": 4.066}, "sites": [["Sr", "2a", 0, 0, 0], ["Sr", "4i", 0, 0.3273, 0], ["Mg", "2c", 0.5, 0, 0.5], ["In", "4j", 0, 0.1594, 0.5]], "relaxed_in": "r²SCAN", "starting_structure": "a calculated one from the Alexandria database"}, "values": {"plasma_frequency_eV": 4.68, "rms_fermi_velocity_1e5_m_per_s": 6.71, "resistivity_times_mean_free_path_1e-16_ohm_m2": 15.6, "lowest_plasma_frequency_eV": 4.48, "highest_plasma_frequency_eV": 4.86, "resistivity_times_mean_free_path_along_best_axis_1e-16_ohm_m2": 14.8, "resistivity_times_mean_free_path_along_worst_axis_1e-16_ohm_m2": 17.1}, "ground_state": {"method": "r²SCAN", "program": "dft", "energy_above_hull_meV_per_atom": 40, "magnetic_order": "none"}, "notes_on_the_results": {"notes": ["The plasma frequency is 4.86 eV along c, 4.69 along a and 4.48 along b, with a root mean square of 4.68. On their own k-mesh, these sums have 0.64 states per eV and atom at the Fermi level.", "The resistivity times λ is 14.8 × 10⁻¹⁶ Ω m² along a, 15.2 along c and 17.1 along b, with a harmonic mean of 15.6."]}, "run_times": {"this_property": ["r²SCAN single point with band energies (6 atoms, 240 k-points, bands at 70 k-points): 16 s on 4 vCPUs (Intel Xeon).", "r²SCAN single point with band energies, 6 runs (6 atoms, 240 k-points): from 5 s (bands at 190 k-points) to 31 s (bands at 1,190 k-points) on 16 vCPUs, summing to 83 s.", "BoltzTraP2, band interpolation and Boltzmann transport, 4 runs (6 atoms): from 6 s (4 bands, 432 irreducible k-points) to 12 s (5 bands, 1,190 irreducible k-points) on 4 vCPUs (AMD EPYC), summing to 33 s.", "Together these used 25 vCPU-minutes."]}}